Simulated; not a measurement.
{"material": "amorphous Hf₆₆Si₂₉Al₅ oxide", "family": "optical oxide films and glasses", "design": {"base": "Hf", "second": "Si", "second_percent": 29, "third": "Al", "third_percent": 5, "fourth": null, "fourth_percent": 0}, "nominal_atomic_percent": {"Al": 1.68, "Hf": 22.18, "O": 66.39, "Si": 9.75}, "method": "One cell of this glass, which learned potentials quenched from the melt and DFT then relaxed. One cell's values scatter about the glass's. Springs kept the hot anions from pairing. So fast a quench leaves more disorder than a real glass has, and the composition may really crystallise or unmix. VASP then calculated the cells in r²SCAN+rVV10 at one k-point, without spin. A cell counts as relaxed if no force is over 0.15 eV/Å. A learned potential proposes how the ions follow a strain or a field, and directions in which it slides are pinned. That can leave one cell's modulus a fifth too high. The moduli are Voigt's averages, an upper bound. Neighbours are counted within 1.32 times the cation's usual distance to its three nearest anions, and their means are over the cations. The mean bond length averages each kind of bond's median. The formation energy is from the elements' crystals and molecules, whose runs had their own cutoff and k-meshes, with no correction. The electrons' responses are plain r²SCAN's. The spectrum is of independent electrons on a finer mesh, with the empty bands raised by HSE06's shift. Tauc's line is fitted where α is 30,000 to 200,000 per cm, and no gap is given where it ends well below the cells' lowest transitions. The index is at 633 nm, from ε∞ in a finite field, with that spectrum's dispersion.", "check_against_measurements": {"summary": "Against measurements on dense films and bulk glasses of oxides and oxynitrides, this method's mean error, and its root-mean-square error in a change, were: density 1% low and 5% (45 cases); Young's modulus 18% low and 21% (29 cases); index 1% high and 3% (34 cases); dielectric constant κ 3% low and 37% (76 cases); Tauc gap 13% low and 23% (31 cases, and 1 with no value). Over amorphous materials of all sorts, they were 1% high and 2% for 50 bond lengths, and 1% high and 13% for 53 coordination numbers. No formation energy or thermal conductivity was compared.", "properties": {"density": {"bar": "met", "least_change_taken_as_resolved": "12%"}, "Young's modulus": {"bar": "missed, with an error in a change of 21% (23% among films), against a bar of 11% and 64% for predicting no change", "least_change_taken_as_resolved": "26%"}, "refractive index": {"bar": "missed, with an error in a change of 4.1% among films, against a bar of 3.5% and 19% for predicting no change", "least_change_taken_as_resolved": "7%"}, "dielectric constant κ": {"bar": "missed, with an error in a change of 37% (45% among films), against a bar of 15% and 90% for predicting no change", "least_change_taken_as_resolved": "57%"}, "Tauc gap": {"bar": "missed, with an error in a change of 23%, against a bar of 9% and 39% for predicting no change", "least_change_taken_as_resolved": "26%"}, "mean bond length": {"bar": "missed, with an error in a change of 2.7% among films, against a bar of 2% and 22% for predicting no change", "least_change_taken_as_resolved": "4%"}, "mean coordination number": {"bar": "missed, with an error in a change of 13% (15% among films), against a bar of 10% and 69% for predicting no change", "least_change_taken_as_resolved": "17%"}}}, "atoms_in_the_cell": {"Al": 2, "Hf": 22, "O": 67, "Si": 10}, "density_g_per_cm3": 6.549, "youngs_modulus_gpa": 107.705, "mean_coordination": 5.294, "mean_bond_length_angstrom": 1.978, "formation_energy_ev_per_atom": -3.412, "bulk_modulus_gpa": 73.462, "shear_modulus_gpa": 42.888, "failures": [], "structure_from_the_learned_potential": {"cubic_cell_side_angstrom": 11.133, "positions_angstrom": {"Al": [[6.538, 0.699, 9.3], [7.547, 0.647, 1.078]], "Hf": [[8.826, 2.377, 6.831], [4.386, 3.665, 6.336], [5.271, 2.645, 2.663], [6.291, 8.158, 4.01], [7.627, 4.414, 4.547], [3.114, 6.366, 3.792], [7.159, 5.842, 1.235], [9.167, 7.232, 10.45], [9.588, 10.342, 9.566], [9.336, 8.96, 2.079], [10.828, 7.309, 7.605], [2.131, 2.898, 3.708], [3.963, 4.723, 0.625], [7.139, 10.614, 6.824], [8.229, 0.429, 3.899], [1.743, 4.455, 7.694], [10.018, 4.224, 9.957], [9.849, 3.195, 2.469], [1.902, 9.15, 1.028], [0.515, 0.223, 2.741], [7.472, 4.949, 8.265], [4.174, 9.915, 9.039]], "O": [[3.436, 5.213, 6.904], [0.466, 3.675, 8.967], [6.277, 1.114, 3.852], [9.365, 7.677, 6.317], [10.013, 3.42, 0.583], [7.074, 9.849, 4.94], [1.678, 0.241, 6.874], [5.421, 6.015, 11.024], [4.655, 10.18, 3.943], [0.543, 2.166, 2.364], [8.645, 8.18, 3.794], [4.63, 8.233, 9.879], [3.304, 9.449, 7.4], [2.467, 10.761, 2.591], [2.556, 10.255, 10.353], [6.108, 10.209, 8.6], [10.956, 5.966, 10.738], [3.038, 8.398, 2.637], [3.248, 4.436, 4.403], [9.983, 10.626, 3.498], [0.255, 9.079, 2.077], [8.659, 10.004, 7.944], [2.3, 1.688, 10.163], [3.036, 5.827, 1.966], [0.154, 0.223, 9.38], [1.931, 2.914, 6.056], [1.074, 1.156, 4.544], [8.342, 4.359, 6.445], [6.061, 1.527, 1.265], [8.767, 2.686, 4.471], [7.304, 6.512, 4.971], [6.267, 6.516, 8.516], [0.364, 4.118, 3.872], [0.352, 5.37, 6.406], [9.381, 6.034, 8.599], [8.245, 4.588, 2.594], [4.47, 3.239, 10.514], [3.906, 1.685, 4.285], [8.741, 1.536, 2.127], [1.759, 7.651, 10.974], [0.782, 8.815, 6.916], [3.38, 3.03, 2.053], [5.723, 4.427, 1.848], [7.213, 7.78, 10.559], [5.258, 0.384, 6.239], [1.288, 6.363, 8.602], [7.856, 0.413, 10.472], [4.606, 7.419, 4.606], [9.761, 5.843, 4.473], [7.304, 1.323, 7.856], [5.959, 3.926, 7.447], [9.348, 9.28, 0.099], [10.739, 1.952, 6.756], [5.834, 3.673, 4.606], [2.45, 5.107, 10.446], [6.373, 7.355, 2.27], [3.366, 2.882, 8.098], [7.742, 10.331, 2.148], [10.364, 8.411, 9.205], [8.096, 5.271, 10.565], [8.537, 0.595, 5.853], [8.98, 7.046, 1.345], [1.207, 6.633, 4.307], [2.272, 9.61, 4.957], [0.807, 11.107, 0.692], [8.693, 3.288, 8.738], [4.732, 0.914, 9.451]], "Si": [[1.025, 1.529, 6.145], [3.718, 2.24, 9.554], [3.138, 9.688, 3.62], [1.364, 6.269, 10.254], [5.006, 0.513, 4.685], [1.974, 9.792, 6.553], [0.207, 5.474, 4.776], [1.421, 0.366, 10.363], [8.856, 7.112, 4.952], [5.852, 7.174, 9.924]]}}, "structure_relaxed_by_dft": {"cubic_cell_side_angstrom": 11.059, "positions_angstrom": {"Al": [[6.491, 0.686, 9.263], [7.476, 0.579, 1.096]], "Hf": [[8.788, 2.367, 6.807], [4.326, 3.657, 6.229], [5.217, 2.591, 2.627], [6.221, 8.151, 3.948], [7.562, 4.389, 4.54], [3.069, 6.338, 3.73], [7.115, 5.784, 1.232], [9.11, 7.2, 10.392], [9.54, 10.296, 9.534], [9.306, 8.877, 2.094], [10.735, 7.281, 7.55], [2.094, 2.875, 3.662], [3.928, 4.675, 0.607], [7.127, 10.52, 6.812], [8.181, 0.403, 3.912], [1.785, 4.487, 7.72], [9.938, 4.183, 9.897], [9.769, 3.146, 2.477], [1.931, 9.126, 0.977], [0.536, 0.183, 2.745], [7.397, 4.933, 8.215], [4.132, 9.856, 8.925]], "O": [[3.415, 5.231, 6.807], [0.434, 3.632, 8.874], [6.246, 1.118, 3.848], [9.223, 7.649, 6.315], [9.919, 3.358, 0.587], [7.043, 9.794, 4.925], [1.748, 0.236, 6.847], [5.365, 5.991, 10.969], [4.676, 10.094, 3.902], [0.537, 2.131, 2.346], [8.531, 8.111, 3.776], [4.564, 8.226, 9.874], [3.309, 9.289, 7.283], [2.513, 10.714, 2.522], [2.512, 10.221, 10.211], [6.083, 10.114, 8.57], [10.894, 5.908, 10.683], [3.064, 8.337, 2.564], [3.238, 4.413, 4.33], [9.921, 10.519, 3.491], [0.306, 9.032, 2.069], [8.637, 9.898, 7.923], [2.304, 1.742, 10.148], [2.927, 5.764, 1.904], [0.139, 0.316, 9.293], [1.963, 2.911, 6.006], [1.078, 1.131, 4.526], [8.311, 4.35, 6.418], [5.974, 1.432, 1.239], [8.707, 2.652, 4.464], [7.187, 6.456, 4.959], [6.185, 6.504, 8.466], [0.339, 4.083, 3.868], [0.355, 5.358, 6.391], [9.313, 6.008, 8.552], [8.19, 4.549, 2.6], [4.541, 3.229, 10.414], [3.863, 1.653, 4.256], [8.659, 1.49, 2.121], [1.793, 7.586, 10.914], [0.746, 8.771, 6.803], [3.34, 2.995, 2.0], [5.681, 4.358, 1.81], [7.163, 7.754, 10.508], [5.216, 0.361, 6.235], [1.283, 6.381, 8.545], [7.819, 0.384, 10.419], [4.552, 7.38, 4.567], [9.658, 5.805, 4.478], [7.263, 1.305, 7.825], [5.915, 3.913, 7.347], [9.303, 9.227, 0.136], [10.698, 1.932, 6.727], [5.775, 3.632, 4.54], [2.455, 5.034, 10.257], [6.302, 7.292, 2.237], [3.35, 2.902, 8.046], [7.665, 10.202, 2.173], [10.344, 8.373, 9.181], [8.026, 5.237, 10.49], [8.518, 0.579, 5.853], [8.94, 6.971, 1.356], [1.173, 6.604, 4.26], [2.247, 9.571, 4.86], [0.789, 11.045, 0.673], [8.595, 3.266, 8.697], [4.683, 0.892, 9.361]], "Si": [[1.066, 1.524, 6.127], [3.721, 2.245, 9.489], [3.159, 9.623, 3.552], [1.365, 6.227, 10.188], [4.981, 0.507, 4.68], [1.979, 9.708, 6.471], [0.183, 5.445, 4.766], [1.403, 0.424, 10.281], [8.731, 7.062, 4.951], [5.786, 7.161, 9.884]]}}, "run_times": ["melt and quench on the learned potential PET-MAD-S 1.6 (with VASP's single points, to correct its pressure), 6 runs (98 to 101 atoms): 3,438 to 6,600 s each on 4 vCPUs (AMD EPYC, Intel Xeon).", "r²SCAN+rVV10 relaxation in VASP, 6 runs (98 to 101 atoms): 397 to 905 s each on 16 vCPUs (AMD EPYC, Intel Xeon).", "r²SCAN response to a field in VASP, 4 runs (98 to 101 atoms): 733 to 1,504 s each on 16 vCPUs (AMD EPYC, Intel Xeon).", "r²SCAN+rVV10 force constants in VASP, 4 runs (98 to 101 atoms): 495 to 974 s each on 16 vCPUs (AMD EPYC, Intel Xeon).", "r²SCAN+rVV10 elastic constants in VASP, 5 runs (99 to 101 atoms): 949 to 1,367 s each on 16 vCPUs (AMD EPYC, Intel Xeon).", "HSE06 levels in VASP, 4 runs (98 to 101 atoms): 151 to 201 s each on 16 vCPUs (AMD EPYC).", "r²SCAN optical spectrum in VASP, 4 runs (98 to 101 atoms): 595 to 964 s each on 16 vCPUs (AMD EPYC).", "r²SCAN+rVV10 elastic constants in VASP, with no result: 1,303 s on 16 vCPUs (AMD EPYC)."]}